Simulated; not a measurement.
{"formula": "CsCdNpI6", "space_group": "C2", "property": "orbital make-up of the electronic states", "method": {"name": "r²SCAN+U (U = 1 eV on Np), with Löwdin's projections of the states", "program": "dft", "known_error": "We haven't tested it with a U on an f shell, and without a U another choice of orbitals often changes a share by 10 to 60% of itself, and typically moves a centre by 0.1 eV, or by 0.3 for an early metal's d and 0.7 for a metal's p."}, "notes": ["The DFT code projects the states on free atoms' orbitals, made orthogonal by Löwdin's method, and our own script averages over energy, so counts and shares are approximate.", "A shell's centre is the mean energy of the middle 80% of its filled states, over all its element's atoms, and its marks are the means around their 10% and 90% points. Its count includes its share of the bonds, so a formally empty shell has one too.", "In our tests against measurement (in arXiv:1505.05245 and arXiv:2007.11150), r²SCAN put the d states of Zn and Cd 1.6 to 3.2 eV too high.", "Energies are from the valence-band top, and states are counted down to −12 eV, or −17 for Cs 5p, Cd 4d, Np 6d and I 5p. A shell may have gaps between its marks, so its centre is a mean and needn't be a level. Weight in a distant band can pull a mark far out, and the centre too.", "The U lowers the filled states of the shell that it acts on and raises the empty ones, so these figures depend on its size.", "In reality the 5f states of Np are much changed by spin–orbit coupling and by correlation, which are left out, so their figures are only a rough guide.", "The shares of the highest filled and the lowest empty state are means over any states that are degenerate with them. Those within 0.3 eV can differ, since a flatter band nearby can outweigh that state.", "The empty d shell of Cs isn't projected on, so the other atoms' shares take in part of that weight.", "The d shell of Np is wide enough to take in part of the neighbours' states, so its weight in the filled states can be too high.", "These states are calculated without spin–orbit coupling, which would split Cs 5p and I 5p.", "The remaining notes are on the crystal's structure and ground state.", "The ground state's moments on neptunium are the spins alone, without the orbital moments that spin–orbit coupling brings. The real moments on neptunium, and their order, may be quite different, or they may vanish.", "With spin–orbit coupling a gap in r²SCAN+U is usually too narrow, so it needn't be nearer the real one than the gap without.", "r²SCAN+U can choose the wrong magnetic order, or give one to a crystal that really has none."], "caution": "Some of these results are doubtful; see the notes after them.", "structure": {"cell": {"a": 7.979, "b": 13.605, "c": 8.685, "beta": 89.87}, "sites": [["Cs", "2a", 0, 0, 0], ["Cd", "2b", 0, 0.6662, 0.5], ["Np", "2b", 0, 0.3322, 0.5], ["I", "4c", 0.136, 0.5049, 0.2956], ["I", "4c", 0.1754, 0.8152, 0.2986], ["I", "4c", 0.1963, 0.1805, 0.2947]], "relaxed_in": "r²SCAN+U (U = 1 eV on Np)", "starting_structure": "a calculated one from the Alexandria database"}, "values": {"filled_shells": {"Cs 5p": {"electrons_per_atom": 6.0, "centre_eV": -7.92, "lower_mark_eV": -8.0, "upper_mark_eV": -7.9}, "Cd 4d": {"electrons_per_atom": 10.0, "centre_eV": -8.1, "lower_mark_eV": -8.2, "upper_mark_eV": -8.1}, "Np 6d": {"electrons_per_atom": 1.8, "centre_eV": null, "lower_mark_eV": null, "upper_mark_eV": -1.3}, "Np 5f": {"electrons_per_atom": 4.2, "centre_eV": -0.5, "lower_mark_eV": -1.4, "upper_mark_eV": -0.1}, "I 5p": {"electrons_per_atom": 5.5, "centre_eV": -1.61, "lower_mark_eV": -2.8, "upper_mark_eV": -0.8}}, "shares_within_0.3_eV_of_the_valence_band_top_percent": {"Np 5f": 72, "I 5p": 27, "the rest": 1}, "shares_within_0.3_eV_of_the_conduction_band_bottom_percent": {"Np 6d": 24, "Np 5f": 18, "I 5p": 16, "the rest": 42}, "shares_of_the_highest_filled_state_percent": {"Np 5f": 61, "I 5p": 38, "the rest": 1}, "shares_of_the_lowest_empty_state_percent": {"Np 6d": 28, "I 5p": 15, "Np 5f": 3, "the rest": 54}, "other_spins_edge_below_the_valence_band_top_eV": 0.69, "other_spins_edge_above_the_conduction_band_bottom_eV": 0.14, "top_and_bottom_have_opposite_spins": false}, "ground_state": {"method": "r²SCAN+U", "program": "dft", "energy_above_hull_meV_per_atom": 31, "magnetic_order": "ferromagnetic", "kind_of_order_is_decided_in_this_method": false}, "notes_on_the_results": {"notes": ["Part of Np 6d lies far down, among the s bands, which pull its lower mark down to −11.8 eV, and can pull its centre too, which comes out at −3.19 eV, so neither is given as a value.", "The highest energy at which Cs 5p holds most of the states is −7.82 eV, and the next band begins 3.85 eV above that.", "The rest of the states lies in shells that aren't named, such as most elements' outer s, or in no orbital, as between the atoms. At the conduction-band bottom it is so large that the named shells are a poor description. Most metals' empty p shells aren't projected on, so their neighbours' counts and shares take in part of that weight.", "The remaining notes are on the crystal's structure and ground state.", "The magnetic order is undecided, since the lowest states are too close to rank with confidence. The spins lie 7.9 Å or more apart and hardly couple, so they would be paramagnetic at all but the lowest temperatures.", "The electrons with a U may settle in several states, and this is the lowest that a search found in this cell. An order of f orbitals can distort a crystal far more here than it really does."]}, "run_times": {"this_property": ["r²SCAN+U single point with density of states (9 atoms, 48 k-points, 448-point k-mesh for the density of states, spin-polarised): 5.3 min on 16 vCPUs (Intel Xeon)."]}}